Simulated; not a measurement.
{"formula": "CoMn3O8", "space_group": "P6_3mc", "property": "band gap", "method": {"name": "HSE06, without phonons or spin–orbit coupling", "program": "dft", "known_error": "In our tests on 44 magnetic insulators of 3d metals, HSE06 missed the measured gap, mostly an edge of absorption, by 0.7 eV on average, and was usually too wide."}, "notes": ["The least direct gap is taken within one spin.", "HSE06's band edges were sought on its k-mesh, at points where the ground state's bands lie at or near their edges, and where its own levels pointed to a narrower gap. So a place that symmetry doesn't fix is usually taken from those bands, and is only rough.", "Coordinates of k are in the reciprocal axes of the conventional cell.", "The remaining notes are on the crystal's structure and ground state.", "r²SCAN+U can choose the wrong magnetic order, or give one to a crystal that really has none."], "caution": "The crystal's structure or ground state is in some doubt; see the notes after the results.", "values": {"band_gap_eV": 2.32, "gap_type": "indirect", "valence_top_at": "near k = (0.33, 0.33, 0.3)", "conduction_bottom_at": "Γ", "least_direct_gap_eV": 2.39, "least_direct_gap_at": "near k = (0.25, 0, 0)", "sizes_of_the_largest_moments_within_atomic_spheres_μB": {"Mn": 2.62, "Co": 0.98}}, "structure": {"cell": {"a": 5.66, "c": 8.519}, "sites": [["Co", "2b", "1/3", "2/3", 0], ["Mn", "6c", 0.1676, 0.8324, 0.2766], ["O", "2a", 0, 0, 0.1683], ["O", "2b", "1/3", "2/3", 0.3886], ["O", "6c", 0.169, 0.831, 0.8862], ["O", "6c", 0.4781, 0.5219, 0.1435]], "relaxed_in": "r²SCAN+U (U = 2.3 eV on Co and 1.7 eV on Mn)", "starting_structure": "a calculated one from the Materials Project"}, "ground_state": {"method": "r²SCAN+U", "program": "dft", "energy_above_hull_meV_per_atom": 92, "band_gap_eV": 1.02, "magnetic_order": "ferrimagnetic"}, "notes_on_the_results": {"notes": ["Both edges belong to the majority spin.", "The remaining notes are on the crystal's structure and ground state.", "The gap depends on the magnetic order: on the k-points of the final runs in r²SCAN+U, an order with opposed spins at +2.1 meV per Co or Mn atom has a gap about 0.4 eV wider than the given order's."]}, "run_times": {"this_property": ["HSE06 single point with band energies (24 atoms, 48 k-points, bands at 7 k-points, spin-polarised): 2.3 min on 16 vCPUs (Intel Xeon)."]}}